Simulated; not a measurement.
{"formula": "RbCl", "space_group": "Fm-3m", "property": "sound speeds, the Debye temperature, and rough estimates of the thermal conductivity", "method": {"name": "Christoffel's equation for sound, starting from the crystal as relaxed in RPBE", "program": "dft", "run_in": "RPBE", "by_quantity": ["Debye temperature, longitudinal speed of sound, transverse speed of sound: RPBE, from the elastic constants"], "in_general": "The elastic constants, from strained cells in the ground state's own method, give the speeds and the Debye temperature. Cahill's model gives the conductivity of a glass, and Slack's formula a rough one for the crystal, with no scattering calculated and the anharmonicity guessed from Poisson's ratio. In our test on 51 measured crystals, with r²SCAN's elastic constants, Slack's was typically off by a factor of 2.6, either way. The ground state's own program gives the stresses. Our own scripts fit the elastic constants to them, and apply the published formulas."}, "values": {"longitudinal_sound_speed_of_a_polycrystal_in_km/s": 2.84, "shear_sound_speed_of_a_polycrystal_in_km/s": 1.63, "Debye_mean_of_the_sound_speeds_in_km/s": 1.8, "highest_sound_speed_in_any_direction_in_km/s": 3.05, "lowest_sound_speed_in_any_direction_in_km/s": 1.47, "acoustic_impedance_of_a_polycrystal_in_MRayl": 6.9, "Debye_temperature_from_the_elastic_constants_in_K": 155, "least_lattice_thermal_conductivity_at_300_K_by_Cahill's_model_in_W/(m_K)": 0.28, "lattice_thermal_conductivity_at_300_K_by_Slack's_formula_in_W/(m_K)": 2.2}, "structure": {"cell": {"a": 6.915}, "sites": [["Rb", "4a", 0, 0, 0], ["Cl", "4b", 0.5, 0.5, 0.5]], "relaxed_in": "RPBE", "starting_structure": "a measured one from the Crystallography Open Database"}, "notes_on_the_results": {"notes": ["Sound, from the elastic constants by the DFT code's RPBE: in a polycrystal 2.84 km/s lengthwise and 1.63 in shear, from a bulk modulus of 11.0 GPa, a shear modulus of 6.4 GPa and a density of 2.43 g/cm³. Its acoustic impedance is 6.9 MRayl.", "The three waves' speeds in km/s are 3.05, 1.47 and 1.47 along a. Over all directions they range from 1.47 to 3.05.", "Debye temperature: 155 K, from a mean speed of 1.80 km/s, which is over the single crystal's directions and weights the slowest waves most.", "Cahill's model gives 0.28 W/(m K) at 300 K for the conductivity that its lattice would have as a glass, which is roughly the least that it could have.", "Slack's formula gives 2.2 W/(m K) at 300 K, for 2 atoms in the primitive cell and a Grüneisen parameter of 1.52, which is only guessed from Poisson's ratio, 0.25. No scattering of phonons was calculated."]}, "run_times": {"this_calculation": ["RPBE relaxation in a fixed cell for the elastic constants, 2 runs (2 atoms, 6×6×6 k-mesh, 1 step): 1 s each on 4 vCPUs (Intel Xeon)."]}}